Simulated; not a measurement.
{"formula": "Ca5Pt4Au", "space_group": "P4/mmm", "property": "relaxed structure and formation energy", "method": {"name": "r²SCAN", "program": "our DFT code", "known_error": "On alloys and other crystals with few anions or none in our tests, it missed measured formation enthalpies by 0.05 eV per atom and volumes by 1.5% on average. Its competing phases and elements may have used any of our builds. Put on one zero, their energies agreed within 0.13 meV per atom in nine of ten, but about one magnetic run in fifty ended in another state."}, "notes": ["A learned potential took the relaxation's first steps, and DFT finished it. No distortion of lower symmetry was looked for, except any that an order of spins or orbitals brings, so the crystal may be unstable against one.", "The values with spin–orbit coupling rest on a further run, with no atom moved. All the others leave it out. In our tests on six compounds, our DFT code and VASP differed by 0.01 eV per atom on average in the coupling's effect on the formation energy.", "The hull is built from a list of measured and predicted phases of these elements, in the same method. Most of those were relaxed by a learned potential and then loosely by DFT, which in a few left the potential's cell as it was.", "In our tests the cohesive energies of 22 transition metals missed by 0.4 eV per atom on average, and a compound carries its elements' errors in proportion.", "The states at the Fermi level are averaged over about 0.1 eV.", "A label such as Ca1 counts that element's sites, in the structure's order.", "The formation energy is relative to fcc Ca, fcc Pt and fcc Au.", "Our list of phases has no other structure of this formula, so none was compared."], "structure": {"cell": {"a": 3.497, "c": 17.476}, "sites": [["Ca", "1a", 0, 0, 0], ["Ca", "2g", 0, 0, 0.1946], ["Ca", "2g", 0, 0, 0.3897], ["Pt", "2h", 0.5, 0.5, 0.0979], ["Pt", "2h", 0.5, 0.5, 0.2944], ["Au", "1d", 0.5, 0.5, 0.5]], "relaxed_in": "r²SCAN", "before_relaxation": {"source": "a calculated one from the Alexandria database", "space_group": "P4/mmm", "cell": {"a": 3.528, "c": 17.608}, "sites": [["Ca", "1a", 0, 0, 0], ["Ca", "2g", 0, 0, 0.1936], ["Ca", "2g", 0, 0, 0.3879], ["Pt", "2h", 0.5, 0.5, 0.0978], ["Pt", "2h", 0.5, 0.5, 0.2937], ["Au", "1d", 0.5, 0.5, 0.5]]}}, "values": {"formation_energy_eV_per_atom": -0.922, "energy_above_hull_meV_per_atom": 34, "cohesive_energy_eV_per_atom": 4.58, "band_gap_eV": 0.0, "states_at_fermi_level_per_eV_per_atom": 0.19, "unenhanced_sommerfeld_coefficient_mJ_per_K2_per_mol_of_atoms": 0.45, "density_g_per_cm3": 9.15, "volume_Å3_per_atom": 21.37, "magnetic_order": "none", "formation_energy_with_spin_orbit_eV_per_atom": -0.864, "band_gap_with_spin_orbit_eV": 0.0, "states_at_fermi_level_with_spin_orbit_per_eV_per_atom": 0.21, "dimensions_of_bonding": 3, "is_polar": false, "nearest_neighbours_Å": {"Ca–Pt": 2.98, "Ca–Au": 3.14}, "neighbours": {"Ca1": "8 Pt at 3.01 Å and 6 Ca (2 at 3.40 and 4 at 3.50 Å)", "Ca2": "8 Pt (4 at 2.99 and 4 at 3.03 Å) and 6 Ca (1 at 3.40, 1 at 3.41 and 4 at 3.50 Å)", "Ca3": "4 Pt at 2.98 Å, 4 Au at 3.14 Å and 5 Ca (1 at 3.41 and 4 at 3.50 Å)", "Pt1": "8 Ca (4 at 2.99 and 4 at 3.01 Å) and 6 Pt (1 at 3.42, 1 at 3.43 and 4 at 3.50 Å)", "Pt2": "8 Ca (4 at 2.98 and 4 at 3.03 Å), 5 Pt (1 at 3.43 and 4 at 3.50 Å) and 1 Au at 3.59 Å", "Au": "8 Ca at 3.14 Å, 4 Au at 3.50 Å and 2 Pt at 3.59 Å"}, "lowest_mixture_of_other_formulas": [{"formula": "CaPt", "space_group": "P6_3/mmc", "share_of_atoms": 0.6, "formation_energy_eV_per_atom": -0.971, "structure_is_by_analogy": true}, {"formula": "Ca2PtAu", "space_group": "P2_1/m", "share_of_atoms": 0.4, "formation_energy_eV_per_atom": -0.933, "structure_is_from": "Alexandria"}], "energy_above_that_mixture_meV_per_atom": 34}, "notes_on_the_results": {"notes": ["No lower state came from starting with parallel spins."]}, "run_times": {"relaxation_and_ground_state": ["The learned potential PET-MAD, first guess at the structure, which DFT may not use (10 atoms): 16 s on 4 vCPUs (AMD EPYC).", "Our DFT code, r²SCAN single point, 5 runs (10 atoms): from 14 s (144 k-points, light settings) to 25 s (392 k-points) on 4 vCPUs (AMD EPYC), summing to 88 s.", "Our DFT code, r²SCAN relaxation, 2 runs (10 atoms, 4 steps): 9 s (256 k-points) and 12 s (392 k-points) on 16 vCPUs (AMD EPYC).", "Our DFT code, r²SCAN single point with band energies (10 atoms, 256 k-points, bands at 130 k-points): 13 s on 16 vCPUs (AMD EPYC).", "Our DFT code, r²SCAN single point with density of states (10 atoms, 98 k-points, 784-point k-mesh for the density of states): 23 s on 4 vCPUs (AMD EPYC).", "Our DFT code, r²SCAN+SOC single point with density of states (10 atoms, 98 k-points, 784-point k-mesh for the density of states): 30 s on 16 vCPUs (AMD EPYC).", "Together these used 26 vCPU-minutes."]}}